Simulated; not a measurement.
{"formula": "C7H4Cl4FGaO", "space_group": "P2_1/m", "property": "effective masses", "method": {"name": "r²SCAN+rVV10 without spin–orbit coupling or phonons, as the bare bands' conductivity masses, averaged over each edge's carriers at 300 K", "program": "The DFT code and BoltzTraP2 26.3.1"}, "notes": ["A carrier's mass is the harmonic mean over directions.", "The distance to the next band is the least at one k-point, among the states within 0.1 eV of the edge.", "A density-of-states mass gives the effective density of states at 300 K, and can lie under the conductivity mass where a band isn't parabolic.", "Values are capped at 50 mₑ. A heavier mass is only rough, and the interpolation's noise can make it far too light.", "Coordinates of k are in the reciprocal axes of the conventional cell.", "The remaining notes are on the crystal's structure and ground state.", "In a crystal of molecules, the gap in r²SCAN+rVV10 was typically 35 to 45% narrower than by G₀W₀ in our tests."], "structure": {"cell": {"a": 8.857, "b": 6.897, "c": 9.212, "beta": 98.03}, "sites": [["Ga", "2e", 0.0321, 0.25, 0.3299], ["H", "2e", 0.1549, 0.25, 0.7782], ["H", "2e", 0.2622, 0.25, 0.043], ["H", "2e", 0.6112, 0.25, 0.6635], ["H", "2e", 0.7152, 0.25, 0.9278], ["C", "2e", 0.2769, 0.25, 0.8114], ["C", "2e", 0.3048, 0.25, 0.5533], ["C", "2e", 0.3354, 0.25, 0.9581], ["C", "2e", 0.3753, 0.25, 0.7038], ["C", "2e", 0.4929, 0.25, 0.9947], ["C", "2e", 0.5343, 0.25, 0.7451], ["C", "2e", 0.5936, 0.25, 0.8919], ["O", "2e", 0.1648, 0.25, 0.5184], ["Cl", "2e", 0.4206, 0.25, 0.4168], ["Cl", "2e", 0.814, 0.25, 0.4062], ["Cl", "4f", 0.0868, 0.5064, 0.2164], ["F", "2e", 0.5516, 0.25, 0.1362]], "relaxed_in": "r²SCAN+rVV10", "starting_structure": "a measured one from the Crystallography Open Database"}, "values": {"electron_mass_mₑ": 3.9, "electron_masses_by_direction_mₑ": {"at 7° from the normal to the ab plane": 2.2, "along b": 6.5, "at 7° from a": 6.5}, "electron_density_of_states_mass_mₑ": 3.5, "effective_density_of_conduction_states_at_300_K_per_cm3": 1.7e+20, "conduction_bottom_at": "Γ", "distance_to_the_next_conduction_band_eV": 0.09, "hole_mass_mₑ": 4.6, "hole_masses_by_direction_mₑ": {"along b": 2.1, "at 2° from c": 6.0, "at 2° from the normal to the bc plane": "over 50"}, "hole_density_of_states_mass_mₑ": 5.7, "effective_density_of_valence_states_at_300_K_per_cm3": 3.4e+20, "valence_top_at": "zone-boundary point k = (0.5, 0, −0.5)", "distance_to_the_next_valence_band_eV": 0.1}, "ground_state": {"method": "r²SCAN+rVV10", "program": "dft", "energy_above_hull_meV_per_atom": 194, "magnetic_order": "none"}, "notes_on_the_results": {"notes": ["Holes, whose edge lies at the zone-boundary point k = (0.5, 0, −0.5): 2.08 mₑ along b, 5.97 at 2° from c and 210 at 2° from the normal to the bc plane, with a harmonic mean of 4.59. Their density-of-states mass, with all bands and valleys, is 5.74 mₑ. At the edge's own wavevector, the next band lies 0.22 eV lower. Among the states within 0.1 eV of the edge, that vertical distance falls to about 0.10 eV."], "on_the_method": {"known_error": "We have no test on crystals of molecules or on bands as narrow as its electrons' and holes', whose masses depend strongly on the functional, and whose real carriers often hop as small polarons."}}, "run_times": {"this_property": ["r²SCAN+rVV10 single point with band energies, 6 runs (36 atoms, 16 k-points): from 7 s (bands at 1 k-point) to 49 s (bands at 320 k-points) on 16 vCPUs (AMD EPYC), summing to 2.5 min.", "BoltzTraP2, band interpolation and Boltzmann transport (36 atoms, 8 bands, 315 irreducible k-points): 5 s on 4 vCPUs (AMD EPYC).", "Together these used 41 vCPU-minutes."]}}